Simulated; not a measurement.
{"reaction": "GeMe3(NMe2) → GeMe3 + NMe2", "what": "Loss of NMe2 from (dimethylamino)trimethylgermane as a radical, in the gas", "ligands": {"Me": "methyl", "NMe2": "dimethylamido"}, "about": "Each species is calculated as one uncharged molecule in vacuum, in its lowest form found, whatever its form in a real solid, liquid or vapour. Molecules are chosen to fill series, and some have never been made.", "series": ["Loss of NMe2 from MMe3(NMe2) as a radical, in the gas", "Loss of X from GeMe3X as a radical, in the gas", "Loss of NMe2 from Ge(NMe2)Z3 as a radical, in the gas", "Loss of NMe2 from Ge(NMe2)ₙMe₄₋ₙ as a radical, in the gas"], "method": {"program": "The DFT code, in Gaussian basis sets, with all electrons and scalar relativity (X2C).", "structures": "Shapes, conformers and spins were searched with the learned potential OrbMol-v2. The lowest few of each spin were then relaxed in PBE0-D3(BJ), which also gave the harmonic vibrations. That used x2c-TZVPPall on C and H, and the energies' basis on other atoms.", "energies": "Single points on those structures, each with a search for lower electronic states, in x2c-TZVPPall (quadruple zeta from K on) with added diffuse functions, and with no counterpoise correction. Open shells are unrestricted, and so is a singlet where that lowers it. Each species has the spin that is lowest in ωB97M-V, which is the main method. ωB97M(2) is a double hybrid.", "CCSD(T)": "On restricted Hartree–Fock orbitals, in x2c-TZVPPall, plus MP2's change on going to x2c-QZVPPall with added diffuse functions. Hf to Hg instead have cc-pwCVTZ-PP and cc-pwCVQZ-PP, with core potentials. The valence is correlated, with any shells just under it, and the rest is frozen. It isn't extrapolated to a complete basis.", "thermal_terms": "An ideal gas at 1 bar, of rigid rotors with PBE0-D3(BJ)'s unscaled harmonic vibrations. The entropy of modes under about 100 cm⁻¹ is damped by Grimme's formula. Only one conformer counts, so entropies and free energies of floppy molecules are rough. All the methods share these terms, and the spin–orbit shift.", "charges_and_bond_orders": "Intrinsic charges and spin populations come from the DFT code's own form of intrinsic atomic orbitals, and bond orders are Wiberg–Mayer indices in similar orbitals.", "spin_orbit_coupling": "Only degenerate radicals' first-order lowering is counted, from their PBE0 orbitals, or for a free atom from the DFT code's built-in PBE atom."}, "check_against_measurements": "This reaction counts as unchecked, as the check had too few cases like it. On 36 measured main-group bond enthalpies (nearly all to H, halogens or alkyls, and none of them to Ga or In), ωB97M-V is off by a mean of 10 kJ/mol (3.1%), and passes the marks that were set beforehand.", "check_of_the_search": "Of 139 random reactions that were searched again, with 2.5 times the effort and other random starts, 0 of 263 species and 2 of 32 saddles came out over 4 kJ/mol lower. The largest fall in a barrier was 41 kJ/mol (13%). The reaction enthalpies moved by a mean of 0.1 kJ/mol (0.04%). That leaves out 1 whose repeat hadn't ended.", "products_less_reactants": {"enthalpy_at_298_K_kJ_per_mol": {"ωB97M-V": 314.9, "PBE0-D3(BJ)": 301.0, "r²SCAN-D4": 287.2, "ωB97M(2)": 326.0, "CCSD(T)": 325.8}, "agreement": "The 5 values agree on its sign. They span 39 kJ/mol, or 12% of ωB97M-V's.", "its_parts_kJ_per_mol": {"ωB97M-V electronic energy": 327.8, "spin–orbit shift": 0.0, "PBE0-D3(BJ) zero-point energy": -15.6, "heating to 298 K": 2.8}, "PBE0-D3(BJ)_entropy_at_298_K_J_per_mol_K": 187, "ωB97M-V_Gibbs_energy_at_1_bar_kJ_per_mol": {"298 K": 259, "500 K": 221, "700 K": 183}, "D3(BJ)_dispersion's_part_of_PBE0's_value_kJ_per_mol": 15.7}, "the_broken_bond_in_PBE0-D3(BJ)": {"ligand": "NMe2", "distances_Å": {"Ge–N": 1.853}, "bond_order": 0.83, "relaxed_force_constant_N_per_m": 302, "ligand's_intrinsic_charge_e": -0.35, "ligand's_Bader_charge_e": -0.57, "electronic_energy_to_part_the_unrelaxed_fragments_kJ_per_mol": 316, "their_relaxation_afterwards_kJ_per_mol": {"the rest": -1, "the ligand": -2}}, "ceilings_on_the_rate": {"method": "A rough ceiling, as no path was searched: the equilibrium constant, times the rate at which the two products would rejoin if every collision of hard spheres 5 Å across did so, and at most kT/h. A barrier to rejoining, a change of spin or the need to line up makes the real rate lower, perhaps by powers of ten. It's the forward rate alone, in the high-pressure limit, so a small molecule at a reactor's pressure can be far slower, and a surface far faster. The rates aren't checked against measurements, and an error of 10 kJ/mol changes one 8-fold at 300 °C. The methods share their entropies, whose error can be tenfold too, and isn't in the spread.", "200 °C": {"log10_of_the_rate_per_s": {"ωB97M-V": -15.1, "PBE0-D3(BJ)": -13.6, "r²SCAN-D4": -12.1, "ωB97M(2)": -16.3, "CCSD(T)": -16.3}, "spread_across_methods_in_powers_of_ten": 4.3, "in_ωB97M-V": {"set_by": "the products' parting", "ΔH_kJ_per_mol": 314, "log10_of_the_prefactor_of_exp(−ΔH/RT)_per_s": 19.5}}, "300 °C": {"log10_of_the_rate_per_s": {"ωB97M-V": -9.1, "PBE0-D3(BJ)": -7.8, "r²SCAN-D4": -6.6, "ωB97M(2)": -10.1, "CCSD(T)": -10.1}, "spread_across_methods_in_powers_of_ten": 3.5, "in_ωB97M-V": {"set_by": "the products' parting", "ΔH_kJ_per_mol": 313, "log10_of_the_prefactor_of_exp(−ΔH/RT)_per_s": 19.4}}, "400 °C": {"log10_of_the_rate_per_s": {"ωB97M-V": -4.9, "PBE0-D3(BJ)": -3.8, "r²SCAN-D4": -2.7, "ωB97M(2)": -5.7, "CCSD(T)": -5.7}, "spread_across_methods_in_powers_of_ten": 3.0, "in_ωB97M-V": {"set_by": "the products' parting", "ΔH_kJ_per_mol": 312, "log10_of_the_prefactor_of_exp(−ΔH/RT)_per_s": 19.3}}}, "species": [{"species": "GeMe3(NMe2)", "name": "(dimethylamino)trimethylgermane", "formula": "C5H15GeN", "spin": "singlet", "starts_relaxed": {"by the learned potential": 24, "by DFT, until clearly higher": 1}, "in_PBE0-D3(BJ)": {"bonds_to_the_centre": [{"ligand": "Me", "count": 2, "distances_Å": {"Ge–C": 1.945}, "bond_order": 0.91, "relaxed_force_constant_N_per_m": 262, "ligand's_intrinsic_charge_e": -0.25}, {"ligand": "Me", "count": 1, "distances_Å": {"Ge–C": 1.956}, "bond_order": 0.87, "relaxed_force_constant_N_per_m": 248, "ligand's_intrinsic_charge_e": -0.27}, {"ligand": "NMe2", "count": 1, "distances_Å": {"Ge–N": 1.853}, "bond_order": 0.83, "relaxed_force_constant_N_per_m": 302, "ligand's_intrinsic_charge_e": -0.35}], "angles_degrees": {"C–Ge–C": [110, 111], "C–Ge–N": [107, 111]}, "centre's_charge_e": {"intrinsic": 1.11, "Bader": 1.75}, "dipole_moment_D": 0.67, "highest_filled_level_eV": -5.88, "orbital_gap_eV": 5.6, "zero_point_energy_kJ_per_mol": 503.4, "entropy_at_298_K_J_per_mol_K": 446, "strongest_harmonic_infrared_bands_[cm⁻¹,km/mol]": [[834, 153], [994, 77], [1232, 56], [2937, 200], [3026, 114]], "atoms_Å": "Ge 0.000 0.000 0.000; C -1.826 0.648 -0.162; H -2.522 0.017 0.392; H -2.127 0.645 -1.210; H -1.897 1.667 0.219; C 1.204 0.997 -1.158; H 0.819 0.991 -2.178; H 2.200 0.555 -1.168; H 1.280 2.030 -0.819; C 0.080 -1.908 -0.424; H -0.576 -2.475 0.236; H -0.235 -2.081 -1.455; H 1.098 -2.283 -0.308; C -0.322 -0.196 2.783; N 0.534 0.323 1.744; C 1.927 0.098 2.043; H -0.092 0.289 3.739; H -0.215 -1.284 2.940; H -1.370 0.009 2.557; H 2.194 0.589 2.987; H 2.190 -0.968 2.149; H 2.562 0.525 1.265"}}, {"species": "GeMe3", "name": "trimethylgermanium", "formula": "C3H9Ge", "spin": "doublet", "⟨S²⟩_in_ωB97M-V": 0.751, "starts_relaxed": {"by the learned potential": 16, "by DFT, until clearly higher": 1}, "in_PBE0-D3(BJ)": {"bonds_to_the_centre": [{"ligand": "Me", "count": 3, "distances_Å": {"Ge–C": 1.962}, "bond_order": 0.94, "relaxed_force_constant_N_per_m": 238, "ligand's_intrinsic_charge_e": -0.24}], "angles_degrees": {"C–Ge–C": [110]}, "centre's_charge_e": {"intrinsic": 0.71, "Bader": 1.12}, "centre's_intrinsic_spin_population": 0.85, "dipole_moment_D": 0.63, "highest_filled_level_eV": -5.24, "orbital_gap_eV": 3.33, "zero_point_energy_kJ_per_mol": 285.1, "entropy_at_298_K_J_per_mol_K": 354, "strongest_harmonic_infrared_bands_[cm⁻¹,km/mol]": [[592, 64], [840, 120], [3043, 33], [3132, 24], [3158, 20]], "atoms_Å": "Ge 0.000 0.000 0.000; C 1.305 0.403 -1.408; H 0.815 0.469 -2.379; H 1.784 1.363 -1.193; H 2.074 -0.368 -1.454; C -1.364 1.409 0.058; H -0.885 2.368 0.274; H -2.096 1.201 0.838; H -1.881 1.484 -0.898; C 0.912 -0.106 1.733; H 1.391 0.853 1.950; H 1.676 -0.882 1.718; H 0.201 -0.328 2.529"}}, {"species": "NMe2", "name": "dimethylaminyl radical", "formula": "C2H6N", "smiles": "C[N]C", "spin": "doublet", "⟨S²⟩_in_ωB97M-V": 0.754}], "run_times": ["search over shapes, conformers and spins, with the learned potential OrbMol-v2, 3 runs (9 to 22 atoms): 11 to 146 s each on 4 vCPUs (AMD EPYC).", "PBE0-D3(BJ) relaxations and vibrations, in the DFT code (22 atoms): 201 s on 8 vCPUs (AMD EPYC).", "single points in four functionals, with PBE0's charges and bond orders, in the DFT code (22 atoms): 165 s on 8 vCPUs (AMD EPYC).", "PBE0-D3(BJ) relaxations and vibrations, in the DFT code, 2 runs (9 to 13 atoms): 16 to 67 s each on 4 vCPUs (AMD EPYC).", "single points in four functionals, with PBE0's charges and bond orders, in the DFT code, 2 runs (9 to 13 atoms): 31 to 63 s each on 4 vCPUs (AMD EPYC).", "CCSD(T) in a triple-zeta basis, and MP2 in a quadruple-zeta one, in the DFT code (22 atoms): 247 s on 32 vCPUs (AMD EPYC).", "CCSD(T) in a triple-zeta basis, and MP2 in a quadruple-zeta one, in the DFT code (13 atoms): 96 s on 16 vCPUs (AMD EPYC).", "CCSD(T) in a triple-zeta basis, and MP2 in a quadruple-zeta one, in the DFT code (9 atoms): 28 s on 8 vCPUs (AMD EPYC).", "PBE0-D3(BJ) single points of the two unrelaxed fragments, in the DFT code (13 atoms): 6 s on 4 vCPUs (AMD EPYC)."]}